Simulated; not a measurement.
{"film": "amorphous InGaZnO₄", "defect": "two H in an oxygen vacancy", "method": "Plane-wave PAW DFT in VASP 6.6.1, with the potentials In_d, Ga_d_GW, Zn, O and H, at 450 eV, in a periodic amorphous cell of about 72 metal atoms, made self-consistent at the one k-point (¼, ¼, ¼). Each run begins with a rough one in PBEsol, which in a charged cell gives a BRMIX warning, as it starts from neutral atoms. Every run is a single point at a structure that r²SCAN relaxed in our DFT code, in a cell that a learned potential had quenched. A defect's structure is a minimum from a search about one site. It needn't be the lowest there, nor its charge the stable one. The cell has one defect for about 100 O, and a uniform background cancels any charge. Its O are matched to the perfect film's by the least movement, which also names any vacant site, and a distance from the defect is from the nearest of that site and its H. r²SCAN and LAK are meta-GGAs, and HSE06 is a screened hybrid. A quadrupole coupling, as NMR sees it, is C_Q = eQV_zz/h, where V_zz is the largest principal value in size of the electric field gradient at the nucleus, with the atoms at rest and no spin. η is that tensor's asymmetry, from 0 to 1, and near 1 the sign of C_Q means little. Q is 2.85783 for ²H, −25.58 for ¹⁷O, 772 for ¹¹⁵In, 107 for ⁷¹Ga and 122 for ⁶⁷Zn, in mb (Pyykkö, Mol. Phys. 116, 1328, 2018), the last good to 8%. The cores are frozen, so their polarisation is left out. The atoms described are any H, any hydroxyl's O, the nearest metal to any H on metal and, where electrons are trapped, the nearby metal or pair of metals whose spheres gain most s electrons in r²SCAN. Beside an H, those must also match the metals that hold the electrons in our DFT code. If that leaves no O or no metal, the most changed one is added, which is that within 4 Å whose 1s level the defect moves most, up or down. In, Ga and Zn count as bonded to O within 2.65, 2.35 and 2.5 Å, and to H within 2.45, 2.2 and 2.25, and H to O within 1.3. Sites with no such form, which can be most of them, give no value. Two sites that lead to one form count once, and a quantity is over those that have it in all its methods.", "film's_making": "The film is modelled by 8 cubic, periodic and stoichiometric cells of 168 atoms, with no surface and no hydrogen of their own. A learned potential cooled each from a melt, at 10 K/ps from 1,900 to 700 K, at no pressure. r²SCAN relaxed the cells to zero pressure, though a cube keeps a shear stress of about 1 GPa, and aged them: it put a vacancy (neutral, and +2) or a proton at each O, or a hydride beside each metal atom, relaxed, undid that and relaxed again, and kept any form that was over 0.04 eV lower with no O–O or metal–metal bond. A wider search can still find lower ones. A sputtered or ALD film isn't made so, and its structure may differ.", "known_errors": "Against PySCF's r²SCAN with all electrons in 11 small molecules, the gradients at In, Ga and Zn were on average 10 to 12% too small with the usual potentials, and 2 to 4% with semicore ones, which free the next s and p shells. With either they were about 4% too small at O, and 3% too large at H. In four cells of amorphous InGaZnO₄, semicore potentials raised In's by 10%, Ga's by 9% and Zn's by 4%. No value here is corrected for that. In five defects' cells with the usual potentials, a cutoff of 600 eV or four k-points moved an element's in r²SCAN by under 1% on average. No larger cell was tried, and no second code has repeated a film.", "lab_check": "Against seven measured couplings of Zn, Ga and O in crystalline oxides and hydroxides, r²SCAN's median miss was 20%, which misses our bar of 15%, LAK's 20% and HSE06's 18%. r²SCAN's were 20 to 26% too small at three Ga, 43% at the one Zn, and up to 17% too large at three O. With semicore potentials, which we tried afterwards, its median miss was 18%. We found none at In or H, or in a film.", "summary_of": "Quadrupole couplings", "density_g/cm³": 5.84, "cells": 8, "the size of ²H's C_Q at a hydroxyl's H at charge +2, in MHz": {"values": 15, "how_many_of_those_are_of_a_form_that": {"leaves a lasting rearrangement of the film": 2, "relaxes to another structure in HSE06": 1}, "mean": {"r²SCAN": 0.219, "LAK": 0.217, "HSE06": 0.22}, "standard_deviation": {"r²SCAN": 0.066, "LAK": 0.068, "HSE06": 0.067}, "least": {"r²SCAN": 0.102, "LAK": 0.097, "HSE06": 0.101}, "most": {"r²SCAN": 0.311, "LAK": 0.312, "HSE06": 0.313}, "mean_by_the_atom's_neighbours,_or_for_a_hydroxyl's_H_by_its_O's": {"InGa (4 values)": {"r²SCAN": 0.17, "LAK": 0.167, "HSE06": 0.17}, "InGaZn (3 values)": {"r²SCAN": 0.247, "LAK": 0.246, "HSE06": 0.248}}}, "the size of ²H's C_Q at an H on metal at charge +2, in MHz": {"values": 15, "how_many_of_those_are_of_a_form_that": {"leaves a lasting rearrangement of the film": 2, "relaxes to another structure in HSE06": 1}, "mean": {"r²SCAN": 0.053, "LAK": 0.055, "HSE06": 0.055}, "standard_deviation": {"r²SCAN": 0.012, "LAK": 0.013, "HSE06": 0.012}, "least": {"r²SCAN": 0.025, "LAK": 0.026, "HSE06": 0.026}, "most": {"r²SCAN": 0.073, "LAK": 0.075, "HSE06": 0.077}, "mean_by_the_atom's_neighbours,_or_for_a_hydroxyl's_H_by_its_O's": {"In2 (4 values)": {"r²SCAN": 0.047, "LAK": 0.049, "HSE06": 0.048}, "InGa (4 values)": {"r²SCAN": 0.056, "LAK": 0.059, "HSE06": 0.058}}}, "the size of ²H's C_Q at an H on metal at charge 0, in MHz": {"values": 30, "how_many_of_those_are_of_a_form_that": {"leaves a lasting rearrangement of the film": 12, "relaxes to another structure in HSE06": 2}, "mean": {"r²SCAN": 0.063, "LAK": 0.065, "HSE06": 0.065}, "standard_deviation": {"r²SCAN": 0.02, "LAK": 0.02, "HSE06": 0.02}, "least": {"r²SCAN": 0.031, "LAK": 0.032, "HSE06": 0.033}, "most": {"r²SCAN": 0.102, "LAK": 0.105, "HSE06": 0.105}, "mean_by_the_atom's_neighbours,_or_for_a_hydroxyl's_H_by_its_O's": {"GaZn (6 values)": {"r²SCAN": 0.076, "LAK": 0.079, "HSE06": 0.079}, "In2 (5 values)": {"r²SCAN": 0.052, "LAK": 0.054, "HSE06": 0.053}, "InZn (6 values)": {"r²SCAN": 0.058, "LAK": 0.06, "HSE06": 0.06}, "Zn2 (5 values)": {"r²SCAN": 0.06, "LAK": 0.062, "HSE06": 0.062}}}, "the size of ¹¹⁵In's C_Q at the nearest metal to an H on metal at charge +2, in MHz": {"values": 4, "how_many_of_those_are_of_a_form_that": {"relaxes to another structure in HSE06": 1}, "mean": {"r²SCAN": 311, "LAK": 308, "HSE06": 326}, "standard_deviation": {"r²SCAN": 190, "LAK": 189, "HSE06": 201}, "least": {"r²SCAN": 137, "LAK": 137, "HSE06": 142}, "most": {"r²SCAN": 527, "LAK": 523, "HSE06": 554}}, "the size of ¹¹⁵In's C_Q at the nearest metal to an H on metal at charge 0, in MHz": {"values": 8, "how_many_of_those_are_of_a_form_that": {"leaves a lasting rearrangement of the film": 4}, "mean": {"r²SCAN": 343, "LAK": 339, "HSE06": 358}, "standard_deviation": {"r²SCAN": 134, "LAK": 131, "HSE06": 141}, "least": {"r²SCAN": 154, "LAK": 151, "HSE06": 160}, "most": {"r²SCAN": 570, "LAK": 561, "HSE06": 597}}, "the size of ¹⁷O's C_Q at a hydroxyl's O at charge +2, in MHz": {"values": 15, "how_many_of_those_are_of_a_form_that": {"leaves a lasting rearrangement of the film": 2, "relaxes to another structure in HSE06": 1}, "mean": {"r²SCAN": 5.52, "LAK": 5.63, "HSE06": 5.6}, "standard_deviation": {"r²SCAN": 0.92, "LAK": 0.99, "HSE06": 0.9}, "least": {"r²SCAN": 3.77, "LAK": 3.67, "HSE06": 3.91}, "most": {"r²SCAN": 7.47, "LAK": 7.75, "HSE06": 7.41}, "mean_by_the_atom's_neighbours,_or_for_a_hydroxyl's_H_by_its_O's": {"InGa (4 values)": {"r²SCAN": 5.25, "LAK": 5.15, "HSE06": 5.4}, "InGaZn (3 values)": {"r²SCAN": 5.49, "LAK": 5.73, "HSE06": 5.51}}}, "the size of ¹⁷O's C_Q at the most changed O within 4 Å at charge 0, in MHz": {"values": 15, "how_many_of_those_are_of_a_form_that": {"leaves a lasting rearrangement of the film": 6, "relaxes to another structure in HSE06": 1}, "mean": {"r²SCAN": 3.97, "LAK": 3.73, "HSE06": 4.12}, "standard_deviation": {"r²SCAN": 1.1, "LAK": 1.04, "HSE06": 1.12}, "least": {"r²SCAN": 1.64, "LAK": 1.5, "HSE06": 1.79}, "most": {"r²SCAN": 5.23, "LAK": 4.93, "HSE06": 5.36}}, "the size of ⁶⁷Zn's C_Q at the nearest metal to an H on metal at charge +2, in MHz": {"values": 5, "how_many_of_those_are_of_a_form_that": {"leaves a lasting rearrangement of the film": 1}, "mean": {"r²SCAN": 18.7, "LAK": 19.0, "HSE06": 19.5}, "standard_deviation": {"r²SCAN": 4.9, "LAK": 4.8, "HSE06": 5.0}, "least": {"r²SCAN": 12.5, "LAK": 13.0, "HSE06": 13.6}, "most": {"r²SCAN": 26.0, "LAK": 26.1, "HSE06": 27.1}}, "the size of ⁶⁷Zn's C_Q at the nearest metal to an H on metal at charge 0, in MHz": {"values": 14, "how_many_of_those_are_of_a_form_that": {"leaves a lasting rearrangement of the film": 5, "relaxes to another structure in HSE06": 2}, "mean": {"r²SCAN": 18.1, "LAK": 18.4, "HSE06": 18.6}, "standard_deviation": {"r²SCAN": 6.9, "LAK": 7.0, "HSE06": 7.0}, "least": {"r²SCAN": 11.0, "LAK": 11.3, "HSE06": 11.2}, "most": {"r²SCAN": 33.9, "LAK": 34.7, "HSE06": 34.3}, "mean_by_the_atom's_neighbours,_or_for_a_hydroxyl's_H_by_its_O's": {"3 O and 1 H (8 values)": {"r²SCAN": 19.0, "LAK": 19.3, "HSE06": 19.6}, "4 O and 1 H (3 values)": {"r²SCAN": 14.1, "LAK": 14.3, "HSE06": 14.5}}}, "the size of ⁷¹Ga's C_Q at the nearest metal to an H on metal at charge +2, in MHz": {"values": 6, "how_many_of_those_are_of_a_form_that": {"leaves a lasting rearrangement of the film": 1}, "mean": {"r²SCAN": 15.2, "LAK": 15.2, "HSE06": 15.7}, "standard_deviation": {"r²SCAN": 4.8, "LAK": 5.0, "HSE06": 5.0}, "least": {"r²SCAN": 8.9, "LAK": 8.8, "HSE06": 9.2}, "most": {"r²SCAN": 23.1, "LAK": 23.4, "HSE06": 23.7}}, "the size of ⁷¹Ga's C_Q at the nearest metal to an H on metal at charge 0, in MHz": {"values": 7, "how_many_of_those_are_of_a_form_that": {"leaves a lasting rearrangement of the film": 3}, "mean": {"r²SCAN": 14.6, "LAK": 14.5, "HSE06": 14.9}, "standard_deviation": {"r²SCAN": 6.7, "LAK": 6.7, "HSE06": 7.0}, "least": {"r²SCAN": 7.8, "LAK": 7.7, "HSE06": 7.6}, "most": {"r²SCAN": 25.9, "LAK": 25.8, "HSE06": 26.5}}}